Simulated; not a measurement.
{"formula": "Ta2MoCo", "space_group": "Fm-3m", "property": "plasma frequency and Fermi velocity", "method": {"name": "r²SCAN", "program": "The DFT code and BoltzTraP2 26.3.1", "known_error": "In our tests on 28 metals, its plasma frequencies missed the measured ones by 13% in the median and were mostly too high, most of all in the magnets Fe and FeSn, at 1.7 and 2.6 times the measured."}, "notes": ["BoltzTraP2 interpolated the bands from 12803 irreducible k-points. The sums over the Fermi surface are at 300 K, without spin–orbit coupling. The plasma frequency is Drude's, unscreened. All electrons are taken to have one mean free path λ, which isn't calculated. Correlations that make electrons heavier are left out.", "These are the figures of the magnetic order that is given, and can change much with that order.", "The remaining notes are on the crystal's structure and ground state.", "r²SCAN puts the magnetic metals Cr, Fe and Co too low in energy beside many of their compounds, so one that has been made can seem unstable, most of all where that element is among its competing phases.", "r²SCAN can give a metal moments that are too large, or that the real one lacks, and can choose the wrong order."], "values": {"plasma_frequency_eV": 4.79, "rms_fermi_velocity_1e5_m_per_s": 4.79, "resistivity_times_mean_free_path_1e-16_ohm_m2": 10.9, "spin_polarisation_of_current_percent": 40}, "structure": {"cell": {"a": 6.295}, "sites": [["Ta", "8c", 0.25, 0.25, 0.25], ["Mo", "4a", 0, 0, 0], ["Co", "4b", 0.5, 0.5, 0.5]], "relaxed_in": "r²SCAN", "starting_structure": "a calculated one from the Alexandria database"}, "ground_state": {"method": "r²SCAN", "program": "dft", "energy_above_hull_meV_per_atom": 56, "magnetic_order": "ferromagnetic"}, "notes_on_the_results": {"notes": ["The mean plasma frequency is 4.00 eV for the majority spin and 2.63 eV for the minority spin, which add in squares. In these sums the two spins have 0.46 and 0.13 states per eV and atom, with root-mean-square velocities of 4.54 and 5.61 × 10⁵ m/s. With one relaxation time, the current's spin polarisation is 40%, in favour of the majority spin."]}, "run_times": {"this_property": ["r²SCAN single point with band energies, 3 runs (4 atoms, 15×15×15 k-mesh, spin-polarised): from 20 s (bands at 120 k-points) to 35 s (bands at 286 k-points) on 4 vCPUs (Intel Xeon), summing to 81 s.", "r²SCAN single point with band energies, 23 runs (4 atoms, 15×15×15 k-mesh, spin-polarised): from 10 s (bands at 320 k-points) to 23 s (bands at 1,184 k-points) on 16 vCPUs (Intel Xeon), summing to 5.5 min.", "BoltzTraP2, band interpolation and Boltzmann transport, 5 runs (4 atoms, 5 bands): from 9 s (120 irreducible k-points) to 42 s (1,771 irreducible k-points) on 4 vCPUs (AMD EPYC), summing to 88 s.", "BoltzTraP2, band interpolation and Boltzmann transport, 2 runs (4 atoms, 5 bands): 3.7 min (4,735 irreducible k-points) and 28 min (12,803 irreducible k-points) on 32 vCPUs.", "Together these used 18 vCPU-hours."]}}